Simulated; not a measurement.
{"material": "amorphous Ga₂Ti₂O₇ on monolayer WS₂", "family": "amorphous insulators on monolayer channels", "design": {"channel": "WS2", "host": "Ga", "guest": "Ti", "share": 0.5, "nitrogen": 0}, "what": "one cell of amorphous Ga₂Ti₂O₇", "formula": "Ga20Ti20O70", "method": "Quenched from the melt with the learned potential PET-MAD, which also gave the vibrations, and relaxed with its cell in r²SCAN (our DFT code). The gap with vibrations is from one snapshot, so its difference from the gap at rest is noisy. A gap is at Γ. It passes over one filled level for every 20 anions, and up to as many empty ones that are spread over fewer than ten atoms. The optical permittivity is from r²SCAN in VASP.", "check_against_measurements": {"summary": "This method failed its check, against 20 barriers for holes by photoemission on MoS₂ and WS₂ of one or more layers. A change of insulator was 1.31 eV off (root mean square), where 0.5 was allowed and predicting no change gives 1.28. The values were 1.0 eV off, and the worst, one each of TiO₂ and ZnO, 2.5 eV. Three changes of channel on silica were 0.95 eV off, against 0.57. Six conduction edges by internal photoemission were from 0.4 eV too low to 1.4 eV too high. These figures are from before hydrogen was tethered to the anions in the melt. The channel's gap, which the barrier for electrons subtracts, is unchecked, as are the density, the permittivity and the bonds.", "properties": {}}, "caveats": ["By our own rule, a cell is partly crystallised if its cations' strongest Bragg peak is over half a perfect crystal's. Glassy ones have 0.15 to 0.4 of it, and some lie between.", "The hybrid's gaps of these glasses can miss those of real films by about 2 eV either way. Silica's is 9.9 eV against a measured 8.9 (Afanas'ev and Stesmans, 2000)."], "quench_ps": 14.4, "partly_crystallised": false, "density_g_cm3": 3.902, "optical_permittivity_zz": 3.766, "gap_ev": {"r2scan": 3.473, "hse06": 4.728, "dielectric_dependent_pbe0": 5.654, "dielectric_dependent_pbe0_with_vibrations": 5.38}, "cations": {"Ga": {"anions_around": 4.1, "median_bond_angstrom": 1.853}, "Ti": {"anions_around": 5.3, "median_bond_angstrom": 1.944}}, "largest_force_left_ev_angstrom": 0.034, "structure_from_learned_potential": {"lattice_angstrom": [[11.317, 0.0, 0.0], [0.0, 11.317, 0.0], [0.0, 0.0, 11.317]], "sites_fractional": [["Ti", 0.3536, 0.5764, 0.3581], ["O", 0.9566, 0.875, 0.9028], ["O", 0.288, 0.4291, 0.3905], ["Ti", 0.6407, 0.9022, 0.3053], ["Ga", 0.8675, 0.7407, 0.8828], ["Ti", 0.5026, 0.1796, 0.3765], ["O", 0.7916, 0.7175, 0.5006], ["Ga", 0.2619, 0.3112, 0.2741], ["Ga", 0.0112, 0.4691, 0.5591], ["O", 0.2153, 0.7332, 0.7063], ["Ga", 0.7219, 0.5144, 0.0028], ["O", 0.2312, 0.9737, 0.2719], ["O", 0.3871, 0.384, 0.6773], ["Ga", 0.2287, 0.0882, 0.8917], ["Ga", 0.0349, 0.257, 0.8688], ["Ga", 0.4672, 0.5397, 0.9368], ["O", 0.8749, 0.1277, 0.5558], ["O", 0.6193, 0.515, 0.602], ["Ga", 0.3512, 0.285, 0.7954], ["O", 0.4805, 0.6045, 0.7879], ["O", 0.1207, 0.5447, 0.0784], ["O", 0.2481, 0.6697, 0.2707], ["O", 0.2006, 0.2481, 0.8639], ["Ti", 0.0949, 0.8961, 0.0105], ["O", 0.384, 0.8774, 0.6504], ["O", 0.9262, 0.8915, 0.662], ["Ga", 0.5039, 0.0402, 0.8728], ["O", 0.9904, 0.1119, 0.9335], ["O", 0.7952, 0.9835, 0.3335], ["O", 0.8655, 0.4493, 0.9629], ["O", 0.897, 0.4306, 0.2036], ["O", 0.3375, 0.1787, 0.3303], ["O", 0.1427, 0.0783, 0.4757], ["O", 0.7765, 0.7853, 0.2566], ["Ti", 0.7271, 0.1097, 0.6659], ["Ti", 0.7781, 0.8231, 0.6145], ["O", 0.1555, 0.511, 0.6081], ["O", 0.7642, 0.7425, 0.7588], ["O", 0.5985, 0.7822, 0.6382], ["O", 0.0261, 0.8378, 0.3547], ["Ga", 0.804, 0.5597, 0.4734], ["O", 0.7959, 0.68, 0.0127], ["O", 0.4918, 0.553, 0.2963], ["O", 0.1042, 0.3204, 0.2741], ["Ti", 0.2218, 0.4216, 0.9904], ["Ti", 0.4885, 0.8226, 0.0283], ["O", 0.6975, 0.5477, 0.1684], ["O", 0.7079, 0.9708, 0.5643], ["Ti", 0.1727, 0.8261, 0.3037], ["O", 0.0736, 0.3349, 0.0134], ["Ga", 0.9833, 0.4545, 0.0755], ["O", 0.3856, 0.3777, 0.9238], ["O", 0.4836, 0.3173, 0.4722], ["Ga", 0.6149, 0.4491, 0.2682], ["O", 0.2017, 0.2736, 0.5859], ["O", 0.9748, 0.6231, 0.8235], ["Ti", 0.0614, 0.1841, 0.5663], ["O", 0.5748, 0.053, 0.2584], ["O", 0.1815, 0.751, 0.9334], ["O", 0.409, 0.8953, 0.8902], ["O", 0.3629, 0.6207, 0.5111], ["O", 0.1571, 0.959, 0.8155], ["O", 0.5772, 0.0366, 0.7218], ["Ga", 0.9058, 0.8817, 0.2609], ["O", 0.1138, 0.798, 0.1393], ["O", 0.3509, 0.791, 0.0988], ["O", 0.0446, 0.1332, 0.7179], ["O", 0.508, 0.1705, 0.0081], ["O", 0.1989, 0.0116, 0.0317], ["Ga", 0.2842, 0.854, 0.7964], ["Ti", 0.6179, 0.6249, 0.72], ["Ti", 0.6205, 0.3604, 0.5419], ["Ti", 0.8762, 0.4885, 0.7923], ["O", 0.6776, 0.2672, 0.6624], ["O", 0.5766, 0.8195, 0.1775], ["Ga", 0.8915, 0.0856, 0.055], ["Ti", 0.2768, 0.4096, 0.5658], ["O", 0.2574, 0.8537, 0.4489], ["Ga", 0.4734, 0.3175, 0.0704], ["O", 0.5909, 0.963, 0.9951], ["Ga", 0.6958, 0.7072, 0.1405], ["O", 0.5475, 0.3046, 0.2278], ["O", 0.76, 0.1546, 0.0898], ["O", 0.4449, 0.0565, 0.4762], ["Ga", 0.1394, 0.636, 0.8134], ["Ti", 0.9644, 0.3605, 0.327], ["O", 0.9615, 0.3576, 0.7689], ["Ga", 0.3035, 0.7563, 0.5699], ["O", 0.5761, 0.4376, 0.0075], ["O", 0.3327, 0.5652, 0.0279], ["O", 0.1918, 0.4912, 0.8512], ["O", 0.958, 0.9572, 0.1238], ["O", 0.6611, 0.1967, 0.4434], ["O", 0.8159, 0.0654, 0.7862], ["O", 0.7148, 0.5289, 0.8249], ["Ti", 0.8039, 0.1259, 0.412], ["O", 0.5537, 0.6832, 0.9937], ["O", 0.5546, 0.8643, 0.4272], ["O", 0.8862, 0.215, 0.3172], ["Ti", 0.9676, 0.994, 0.7747], ["Ti", 0.2338, 0.6785, 0.0898], ["Ga", 0.6145, 0.0916, 0.1012], ["O", 0.8661, 0.5134, 0.6263], ["O", 0.3724, 0.1224, 0.8152], ["O", 0.9934, 0.3178, 0.5029], ["Ti", 0.2802, 0.0317, 0.4101], ["O", 0.3167, 0.344, 0.1274], ["O", 0.7083, 0.439, 0.4087], ["O", 0.9525, 0.5195, 0.4123], ["Ti", 0.5331, 0.9229, 0.5887]]}, "structure_after_r2scan": {"lattice_angstrom": [[11.089, -0.222, 0.219], [-0.222, 11.362, 0.423], [0.219, 0.423, 11.751]], "sites_fractional": [["Ti", 0.3508, 0.5841, 0.3628], ["O", 0.9557, 0.8771, 0.9014], ["O", 0.2889, 0.4301, 0.3941], ["Ti", 0.6388, 0.9042, 0.2846], ["Ga", 0.8626, 0.7432, 0.8813], ["Ti", 0.4969, 0.1941, 0.3852], ["O", 0.8091, 0.7155, 0.5218], ["Ga", 0.2571, 0.3203, 0.2827], ["Ga", 0.0135, 0.4586, 0.5686], ["O", 0.2131, 0.7273, 0.7114], ["Ga", 0.7244, 0.5188, 0.0178], ["O", 0.2425, 0.9693, 0.2645], ["O", 0.4205, 0.3737, 0.6736], ["Ga", 0.235, 0.0817, 0.8709], ["Ga", 0.0467, 0.2651, 0.8857], ["Ga", 0.4691, 0.5488, 0.9397], ["O", 0.8727, 0.1287, 0.5428], ["O", 0.6382, 0.528, 0.6204], ["Ga", 0.3675, 0.2956, 0.8115], ["O", 0.4787, 0.6019, 0.7876], ["O", 0.1214, 0.539, 0.0892], ["O", 0.2467, 0.6693, 0.2703], ["O", 0.2047, 0.2396, 0.843], ["Ti", 0.0874, 0.8848, 0.0134], ["O", 0.386, 0.8681, 0.6317], ["O", 0.9356, 0.8955, 0.6638], ["Ga", 0.5087, 0.0204, 0.8347], ["O", 0.9904, 0.1094, 0.9166], ["O", 0.796, 0.9878, 0.3134], ["O", 0.8649, 0.4469, 0.9804], ["O", 0.9022, 0.4527, 0.2174], ["O", 0.3316, 0.1846, 0.3305], ["O", 0.1343, 0.0681, 0.4613], ["O", 0.7744, 0.7803, 0.264], ["Ti", 0.7308, 0.1078, 0.6466], ["Ti", 0.7882, 0.8267, 0.6153], ["O", 0.1696, 0.4785, 0.6045], ["O", 0.7566, 0.7567, 0.7672], ["O", 0.6038, 0.7794, 0.6312], ["O", 0.0242, 0.8412, 0.3521], ["Ga", 0.7924, 0.5545, 0.5092], ["O", 0.795, 0.6808, 0.0168], ["O", 0.4948, 0.5667, 0.3056], ["O", 0.0974, 0.3298, 0.282], ["Ti", 0.2274, 0.4346, 0.0013], ["Ti", 0.4929, 0.8252, 0.0156], ["O", 0.6955, 0.5464, 0.1774], ["O", 0.72, 0.9658, 0.5485], ["Ti", 0.1744, 0.824, 0.3021], ["O", 0.0811, 0.3266, 0.0257], ["Ga", 0.9833, 0.4392, 0.0864], ["O", 0.3786, 0.3937, 0.9248], ["O", 0.4739, 0.3128, 0.4798], ["Ga", 0.6158, 0.4596, 0.297], ["O", 0.2224, 0.2507, 0.5705], ["O", 0.9674, 0.6299, 0.8285], ["Ti", 0.0652, 0.1738, 0.5522], ["O", 0.5729, 0.0399, 0.2344], ["O", 0.1664, 0.75, 0.9443], ["O", 0.4118, 0.8823, 0.8678], ["O", 0.3617, 0.6217, 0.5084], ["O", 0.1713, 0.9653, 0.7866], ["O", 0.575, 0.0276, 0.6889], ["Ga", 0.906, 0.881, 0.2604], ["O", 0.1115, 0.7936, 0.146], ["O", 0.3523, 0.7931, 0.0904], ["O", 0.0431, 0.1312, 0.6994], ["O", 0.4927, 0.1958, 0.0374], ["O", 0.1962, 0.0005, 0.0091], ["Ga", 0.2895, 0.8579, 0.7715], ["Ti", 0.6238, 0.6345, 0.7311], ["Ti", 0.5828, 0.3748, 0.5822], ["Ti", 0.8775, 0.4863, 0.8087], ["O", 0.6691, 0.2658, 0.6514], ["O", 0.5908, 0.8216, 0.1534], ["Ga", 0.8864, 0.0701, 0.0352], ["Ti", 0.2926, 0.3894, 0.5603], ["O", 0.2483, 0.8424, 0.4452], ["Ga", 0.4794, 0.329, 0.105], ["O", 0.5816, 0.9816, 0.9708], ["Ga", 0.7066, 0.7064, 0.1496], ["O", 0.5472, 0.3163, 0.2554], ["O", 0.7603, 0.1462, 0.0681], ["O", 0.4334, 0.0468, 0.4639], ["Ga", 0.1342, 0.6426, 0.8335], ["Ti", 0.9582, 0.3755, 0.34], ["O", 0.9579, 0.3544, 0.7931], ["Ga", 0.2958, 0.7478, 0.568], ["O", 0.5708, 0.4505, 0.0215], ["O", 0.3292, 0.5786, 0.022], ["O", 0.1762, 0.4942, 0.8654], ["O", 0.9513, 0.9469, 0.1142], ["O", 0.6478, 0.162, 0.4418], ["O", 0.809, 0.059, 0.7674], ["O", 0.7187, 0.5343, 0.8381], ["Ti", 0.7967, 0.1152, 0.4058], ["O", 0.553, 0.6935, 0.9746], ["O", 0.5579, 0.8611, 0.4158], ["O", 0.8665, 0.2364, 0.3272], ["Ti", 0.9697, 0.9966, 0.7686], ["Ti", 0.2277, 0.6789, 0.0961], ["Ga", 0.6029, 0.0951, 0.081], ["O", 0.8777, 0.507, 0.6465], ["O", 0.3951, 0.1334, 0.8249], ["O", 0.0066, 0.3157, 0.5053], ["Ti", 0.2773, 0.0274, 0.4], ["O", 0.3208, 0.3667, 0.1414], ["O", 0.6857, 0.4448, 0.439], ["O", 0.9396, 0.5146, 0.4333], ["Ti", 0.5406, 0.9146, 0.5625]]}, "run_times": ["r²SCAN and HSE06 on the channel in our DFT code, 2 runs (3 to 12 atoms): 22 to 28 s each on 16 vCPUs (AMD EPYC, Intel Xeon).", "melt, quench and vibrations of the glass with PET-MAD, 6 runs (110 atoms): 2,395 to 4,242 s each on 4 vCPUs (AMD EPYC).", "r²SCAN relaxation of the glass in our DFT code, 6 runs (110 atoms): 220 to 949 s each on 16 vCPUs (AMD EPYC, Intel Xeon).", "levels of the glass in our DFT code, once with HSE06 and twice with dielectric-dependent PBE0, 6 runs (110 atoms): 337 to 811 s each on 16 vCPUs (AMD EPYC, Intel Xeon).", "melt and quench of the film with PET-MAD, 16 runs (133 atoms): 2,153 to 2,574 s each on 4 vCPUs (AMD EPYC).", "relaxation of the sheet on the film with PET-MAD and D3, 16 runs (169 atoms): 456 to 1,053 s each on 4 vCPUs (AMD EPYC).", "r²SCAN+rVV10 relaxation of the stack in our DFT code, 16 runs (169 atoms): 63 to 134 s each on 16 vCPUs (AMD EPYC, Intel Xeon)."]}